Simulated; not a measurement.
{"formula": "TiMnAs2", "space_group": "P-3m1", "property": "Bader charges", "method": {"name": "r²SCAN, with Bader's analysis of the density", "program": "our DFT code", "known_error": "In our tests on over 100 crystals, our DFT code's and VASP's mean charges of an element differed by 0.01 e in the median, and by about 0.3 e at most, in perchlorates, where our DFT code's match a calculation with all the electrons."}, "notes": ["A Bader charge is not an oxidation state: in a salt it's usually smaller, and in an alloy it also counts how the atoms share the space.", "Our own script averages the atoms' charges, and gives any maximum of the density on a bond between two like atoms of a non-metal or metalloid to those atoms.", "Electrons between the atoms, as in an electride, count as an atom's unless the density has a maximum there.", "The remaining notes are on the crystal's structure and ground state.", "r²SCAN can give a metal moments that are too large, or that the real one lacks, and can choose the wrong order."], "values": {"mean_charges_e": {"Ti": 1.46, "Mn": 0.91, "As": -1.18}, "mean_basin_volumes_Å3": {"Ti": 10.4, "Mn": 11.5, "As": 23.9}}, "structure": {"cell": {"a": 3.65, "c": 6.046}, "sites": [["Ti", "1a", 0, 0, 0], ["Mn", "1b", 0, 0, 0.5], ["As", "2d", "1/3", "2/3", 0.2536]], "relaxed_in": "r²SCAN", "starting_structure": "a calculated one, made by putting other elements into a structure from the Materials Project or the Crystallography Open Database and relaxing it with the learned potential PET-OMat"}, "ground_state": {"method": "r²SCAN", "program": "our DFT code", "energy_above_hull_meV_per_atom": 0, "magnetic_order": "ferromagnetic"}, "run_times": {"this_property": ["Our DFT code, r²SCAN single point with Bader charges (4 atoms, 3,600 k-points, spin-polarised): 25 s on 16 vCPUs (AMD EPYC)."]}}